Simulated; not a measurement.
{"formula": "Fe4O5", "space_group": "Cmcm", "property": "relaxed structure and ground state", "method": {"name": "r²SCAN+D3", "program": "dft", "in_general": "The crystal is relaxed with density functional theory in a plane-wave PAW code, using r²SCAN+D3, with spin. That is r²SCAN, a meta-GGA functional, with the D3(BJ) correction for dispersion forces. DFT starts from a learned potential's guess (PET-MAD or PET-OMat) where that lies near the starting structure, and from the starting structure too where the guess goes far. A few collinear magnetic orders are tried wherever a moment survives, and the relaxation keeps the starting symmetry unless such an order lowers it. All this is at 0 K, for perfectly ordered crystals, without zero-point energy, spin–orbit coupling or a Hubbard U. D3 adds an attraction between pairs of atoms, whose strength goes by their elements and their numbers of neighbours. It is used with Becke–Johnson damping and without its three-body term. D4 has one, but its pair terms differ too, since they depend on charges and have other fitted numbers. In the binding between layers, chains or molecules, that difference outweighed the triples in about half of 38 crystals that we compared. For some elements the pairs' strength can change abruptly with the number of neighbours, which put steps of up to 75 meV per atom in the energies of their measured crystals as we scaled the cells. Such steps turned up with Cr, Mn, Fe, Co, Ni, Ge, Mo, Tc, Ru, Pd, In, Sn, W, Re, Tl and Pb, though seldom with some of them.", "caveats": ["In our tests, without D3, r²SCAN made most magnetic metals' net moments too large, a few by over half. A weak moment can be several times too large, and even a large one may not be real.", "The ground state's runs didn't search the filling of the open d or f shell, so a state of lower energy, perhaps with a gap, may have been missed."]}, "notes": ["In our tests, without D3, r²SCAN made most magnetic metals' net moments too large, a few by over half. A weak moment can be several times too large, and even a large one may not be real.", "The dispersion term of r²SCAN+D3 can change abruptly with an atom's number of neighbours. As we scaled measured crystals' cells, this put steps of up to 43 meV per atom in the energies of some with Fe. We didn't check this crystal or its elements' references for such a step. One could make its cell and energy wrong."], "structure": {"cell": {"a": 2.83, "b": 9.837, "c": 12.533}, "sites": [["Fe", "4a", 0, 0, 0], ["Fe", "4c", 0, 0.5043, 0.25], ["Fe", "8f", 0, 0.2582, 0.6196], ["O", "4c", 0, 0.8468, 0.25], ["O", "8f", 0, 0.0908, 0.1439], ["O", "8f", 0, 0.3594, 0.0437]], "relaxed_in": "r²SCAN+D3", "starting_structure": "a measured one from the Crystallography Open Database", "before_relaxation": {"space_group": "Cmcm", "cell": {"a": 2.896, "b": 9.822, "c": 12.581}, "sites": [["Fe", "4a", 0, 0, 0], ["Fe", "4c", 0, 0.4925, 0.25], ["Fe", "8f", 0, 0.2657, 0.616], ["O", "4c", 0, 0.8236, 0.25], ["O", "8f", 0, 0.0894, 0.1423], ["O", "8f", 0, 0.354, 0.0374]]}}, "values": {"volume_Å3_per_atom": 9.69, "density_g_per_cm3": 5.78, "formation_energy_eV_per_atom": -1.52, "band_gap_eV": 0.0, "magnetic_order": "ferrimagnetic", "net_spin_moment_μB_per_formula_unit": 4.37, "largest_atomic_spin_moment_μB": 3.67}, "measured": ["Measured at an unlisted temperature: a = 2.896 Å, b = 9.822 Å and c = 12.581 Å (Guignard and Crichton, Mineralogical Magazine 78, 361, 2014; COD 9017651). The relaxed volume is 2.5% smaller. In the measured cell, the relaxed fractional coordinates put every atom within 0.23 Å of its measured place. One Fe atom's 6 nearest O in the measured crystal lie at a mean of 2.20 Å, and in the relaxed one the same atoms lie at a mean of 2.11 Å. Either the calculation or the measurement may be at fault, since published coordinates are often much less sure than the cell."], "notes_on_the_results": {"notes": ["Relaxed Fe₄O₅: space group Cmcm, 18 atoms in the primitive cell, 9.69 Å³ per atom, 5.78 g/cm³", "Neighbours: Fe1 has 6 O (2 at 2.01 and 4 at 2.05 Å) [FeO₆ octahedron, angles 87 to 93°]. Fe2 has 6 O (2 at 2.10 and 4 at 2.12 Å) and 4 Fe (2 at 2.83 and 2 at 2.85 Å) [FeO₆ trigonal prism]. Fe3 has 6 O at 1.93 to 2.28 Å and 3 Fe (2 at 2.83 and 1 at 2.85 Å) [FeO₆ octahedron, uneven bonds, angles 80 to 105°]. O1 has 4 Fe (2 at 1.93 and 2 at 2.10 Å). O2 has 5 Fe (1 at 2.01, 2 at 2.07 and 2 at 2.12 Å). O3 has 5 Fe (2 at 2.05, 2 at 2.06 and 1 at 2.28 Å).", "Formation energy: −1.520 eV per atom, from ferromagnetic bcc Fe (space group Im-3m) and O₂ molecules.", "Magnetism: undecided, since the lowest states are too close to rank with confidence. One has opposed spins and no net moment, and the results here are for another, which is ferrimagnetic, with a net moment of 4.37 μB per formula unit (μ₀M = 0.584 T). Spins are parallel out to 2.83 Å, and opposed in half of the Fe2–Fe3 pairs at 2.85 Å and in all of the Fe1–Fe3 pairs at 2.95 Å. The pairs that O bridges at over 140° are Fe–O–Fe at 4.02 Å (147°), half opposed; and Fe–O–Fe at 4.09 Å (167°), all opposed. The moments within atomic spheres, whose radii are about 0.4 of each atom's shortest bond and so grow with it, are Fe1 3.67 and −3.60; Fe2 3.64; Fe3 3.59 and −3.50; O1 0.10; O2 0.20 and 0.07; O3 0.06 and −0.02 μB.", "This is the lowest state found from 55 collinear starts. On the structure relaxed from parallel spins, rougher runs with fewer k-points give the states these energies in meV per Fe, by the share of pairs that are opposed: none of Fe2–Fe3 at 2.85 Å, all of Fe1–Fe1 at 2.88 Å, none of Fe1–Fe3 at 2.92 Å, half at 3.14 Å, all of Fe2–Fe3 at 4.05 Å, all of Fe1–Fe3 at 4.10 Å and all of Fe2–Fe2 at 6.28 Å, −78; none of Fe2–Fe3 at 2.85 Å, none of Fe1–Fe1 at 2.88 Å, all of Fe1–Fe3 at 2.92 Å, none at 3.14 Å, none of Fe2–Fe3 at 4.05 Å, all of Fe1–Fe3 at 4.10 Å and none of Fe2–Fe2 at 6.28 Å, −76; half of Fe2–Fe3 at 2.85 Å, none of Fe1–Fe1 at 2.88 Å, all of Fe1–Fe3 at 2.92 Å, all at 3.14 Å, half of Fe2–Fe3 at 4.05 Å, all of Fe1–Fe3 at 4.10 Å and all of Fe2–Fe2 at 6.28 Å, −73; this order (half of Fe2–Fe3 at 2.85 Å, none of Fe1–Fe1 at 2.88 Å, all of Fe1–Fe3 at 2.92 Å, all at 3.14 Å, half of Fe2–Fe3 at 4.05 Å, all of Fe1–Fe3 at 4.10 Å and none of Fe2–Fe2 at 6.28 Å), −72; parallel, 0. With each relaxed and with the full k-points, this state lies 98 meV per Fe below parallel spins. The order that is lowest in the list ends 2.7 meV per Fe above this one. The list leaves out further states, from −70 up.", "This order strains the crystal by up to 1.7% and shifts atoms by up to 0.05 Å, which is averaged out in the structure above. Before that averaging, half of Fe3 has 6 O (5 at 1.96 to 2.07 and 1 at 2.38 Å) and half has 6 O at 1.91 to 2.17 Å; half of Fe1 has 6 O at 2.04 Å and half has 6 O (2 at 1.99 and 4 at 2.06 Å).", "Band gap (r²SCAN+D3): none, so it is a metal. Its electrons could fill whole bands, but these overlap the next by at least 1.23 eV. The density of states at the Fermi level, averaged over about 0.1 eV, is 0.23 per eV per atom. Its spin polarisation is 24%, in favour of the minority spin."]}, "run_times": {"this_calculation": ["r²SCAN+D3 single point, 14 runs (18 atoms): from 16 s (120 k-points, light settings) to 74 s (120 k-points, spin-polarised, light settings) on 4 vCPUs, summing to 10 min.", "r²SCAN+D3 single point, 52 runs (spin-polarised): from 6 s (18 atoms, 120 k-points, light settings) to 2.3 min (18 atoms, 576 k-points) on 16 vCPUs, summing to 17 min.", "r²SCAN+D3 relaxation, 7 runs (spin-polarised): from 22 s (18 atoms, 216 k-points, 6 steps) to 1.8 min (18 atoms, 216 k-points, 7 steps) on 16 vCPUs, summing to 6.7 min.", "r²SCAN+D3 single point with band energies (18 atoms, 576 k-points, bands at 341 k-points, spin-polarised): 73 s on 16 vCPUs (Intel Xeon).", "s-dftd3, D3 dispersion energies at several volumes (18 atoms): 1 s on 4 vCPUs (AMD EPYC).", "Together these used 7.4 vCPU-hours."]}}